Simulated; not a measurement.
{"formula": "K4Zn2SnGe", "space_group": "Amm2", "property": "refractive index and optical absorption", "method": {"name": "r²SCAN by independent particles, moved to HSE06's gap, without excitons, local fields, phonons or spin–orbit coupling", "program": "dft", "known_error": "In our tests on 54 crystals with direct gaps over 1.2 eV, it missed the refractive index measured below the gap by 3% on average, while Abbe numbers were about a quarter too high, and absorption near the edge was often only half the measured."}, "caution": "The crystal's structure or ground state is in some doubt; see the notes after the results.", "structure": {"cell": {"a": 6.26, "b": 10.671, "c": 7.973}, "sites": [["K", "4d", 0, 0.1641, 0], ["K", "4e", 0.5, 0.173, 0.2935], ["Zn", "4c", 0.2693, 0, 0.6645], ["Sn", "2a", 0, 0, 0.418], ["Ge", "2b", 0.5, 0, 0.9038]], "relaxed_in": "r²SCAN", "starting_structure": "a calculated one from the Open Quantum Materials Database"}, "values": {"refractive_index_at_long_wavelengths": 3.05, "electronic_permittivity": 9.3, "refractive_index_at_589_nm": 4.45, "refractive_index_at_589_nm_by_polarisation": {"along a": 5.01, "along b": 3.49, "along c": 4.75}, "birefringence_at_long_wavelengths": 0.609, "birefringence_at_589_nm": 1.515, "abbe_number": null, "onset_of_direct_absorption_at_1_per_μm_eV": 1.05, "onset_above_band_gap_eV": 0.39, "onset_of_direct_absorption_at_10_per_μm_eV": 1.88, "direct_absorption_at_589_nm_per_μm": 28, "efficiency_of_an_ideal_solar_cell_0.5_μm_thick_by_direct_absorption_percent": 15.7}, "ground_state": {"method": "r²SCAN", "program": "dft", "energy_above_hull_meV_per_atom": 0, "magnetic_order": "none"}, "notes_on_the_results": {"notes": ["Every transition is moved up by 0.23 eV, which makes the least direct gap 0.99 eV, as in HSE06. The band gap in HSE06 is 0.66 eV, and without phonons nothing is absorbed between the two.", "The transition across r²SCAN's least direct gap, at Γ, is weak: its Kane energy 2|p|²/m is 0.20 eV, as a mean over polarisations (0.00 along a, 0.60 along b and 0.00 along c). The first transition at that point whose mean Kane energy is 1 eV or more lies 0.80 eV higher.", "Some polarisation reaches 1 per μm at 0.99 eV, and at 1.48 eV all of them do, a spread of 0.49 eV. By axis, it is first reached at 1.48 eV along a, 0.99 eV along b and 1.22 eV along c.", "Up to 8 eV, the mean ε₂, smoothed by 0.1 eV, has peaks of 17 at 2.4 eV and 5.8 at 5.2 eV.", "Light of 589 nm lies above the direct gap, so the index there is the real part of a complex one, which we haven't tested and which can change fast with the wavelength. The mean index doesn't rise from 656 nm to 486, where it is 4.35 and 3.27, so it has no Abbe number.", "Sunlight (AM1.5G) offers 61.1 mA/cm² above the band gap of 0.66 eV, of which a film 500 nm thick on a mirror, with no reflection at its front, absorbs 45.1 by direct transitions. With only the radiative loss of a perfect absorber with that gap, a film's efficiency would be 15.7%. With so indirect a gap a real film also absorbs with a phonon's help, as silicon does, and could be far more efficient.", "The onsets share the error of HSE06's gap. In our tests on 27 semiconductors to which it gave under 1 eV, HSE06 missed the measured gap by 0.2 eV on average.", "The remaining notes are on the crystal's structure and ground state.", "In r²SCAN, a gap as narrow as this crystal's is often half the real one, or less."]}, "run_times": {"this_property": ["HSE06 single point with band energies (8 atoms, 64 k-points, bands at 4 k-points): 26 s on 16 vCPUs (AMD EPYC).", "r²SCAN single point with independent-particle optics (8 atoms, 144 k-points, 72-point k-mesh for the optics, 91 bands, k·p interpolation between the k-points): 50 s on 4 vCPUs (AMD EPYC).", "r²SCAN single point with independent-particle optics (8 atoms, 144 k-points, 1 k-point for the optics, 14 empty bands): 28 s on 4 vCPUs (AMD EPYC).", "Together these used 12 vCPU-minutes."]}}